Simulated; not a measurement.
{"title": "XeF₂ breaking its Xe–F bond, on bare GaSb(110)", "sort": "an etchant's dissociation", "process": "chemical etching, by neutral molecules or atoms in a vacuum, with no ions, light or solvent", "equation": "the surface + XeF₂(g) → 2 F (each on 1 Ga) + Xe (near the surface, with no covalent bond to it)", "notation": "A star marks an atom that is bound to the rest of the solid, a dot a dangling bond, and (g) one molecule or atom in the gas.", "surface": "bare GaSb(110).", "molecules": ["XeF₂, xenon difluoride"], "series": [{"series": "A molecule breaks one of its bonds on a bare surface (the surface: bare GaSb(110))", "what_changes": "the etchant", "here": "XeF₂"}, {"series": "A molecule breaks one of its bonds on a bare surface (the etchant: XeF₂)", "what_changes": "the surface and its site", "here": "bare GaSb(110)"}], "method": {"slab": "The slab was cut from the bulk crystal, with 5 atomic layers and a bare, relaxed back. The lowest 2 are held. For this record DFT relaxed all but the 24 held atoms of the slab's 60 (Ga₃₀Sb₃₀), in a periodic cell of 12.95 by 12.21 Å at 90° (1.58 nm²) that is 27.5 Å high. The cell's sides and the held atoms' places were set beforehand, with our DFT code, another plane-wave PAW code.", "dft": "Plane-wave PAW DFT in VASP 6.6.1, with a cutoff of 500 eV, a 2×2 mesh of k-points shifted from Γ by 0.5 and 0.5 of a step, Gaussian smearing of 0.01 eV and a dipole correction. Each gas is one molecule in a box, at the same cutoff. The PAW datasets are VASP's F_GW_new, Ga_d, Sb_GW and Xe_GW, whose projectors are applied in real space on slabs. Structures were converged on r²SCAN+rVV10's own forces, to 0.045 eV/Å unless a doubt says otherwise, by our optimiser, in which a learned potential only chooses the next point. Each energy is then a single point from a fresh start, with its total moment held at a whole number. Where a closed shell on a slab had orbitals that polarise easily, or a narrow gap, a start with opposed moments was tried too, and a triplet if that won, if the gap was narrow or, in r²SCAN+rVV10, if one atom had filled and empty levels close together. A molecule with a small gap was tried at other total moments. Other methods began from r²SCAN+rVV10's moments, and on a slab kept an open shell's total. The lowest state is given, and that search can miss a lower one. The values in HSE06-D3(BJ), rev-vdW-DF2 and RPBE are such single points on r²SCAN+rVV10's structures, and not those methods' own minima or saddles. RPBE has no dispersion term, so can put a state that dispersion binds, as it does a large adsorbed molecule, far too high. Short launches in RPBE start each run, seed its spins, and print the charges of r²SCAN+rVV10's orbitals, which they then hold still. Their energies and forces, of which VASP can warn, aren't used. HSE06's exact exchange is on VASP's coarser grid (PRECFOCK = Fast), which by an estimate puts about 1% of such cases off by 0.02 to 0.05 eV, or over 10% of a small value.", "search": "Paths were searched with the potential PET-MAD (PET-MAD-S 1.6, learned from r²SCAN without spin), with D3(BJ) added. From 1 choice of reacting atoms it relaxed 80 poses with the bonds half made, tried to climb from 16 of them to saddles, and drove the bonds from 10 other starts, and found 10 paths, repeats included. One of the lowest paths was then tried in DFT. A lower path, or another reaction altogether, may exist. Any barrier between the gas and the path's start wasn't searched for in DFT. Beside those counts, a second search from 38 new starts, with another learned potential, offered DFT no further path. The lowest product was also sought by a second search, from new starts.", "zero_point_terms": "They are harmonic, from the vibrations of 7 atoms at and around the reacting bonds, with all the others held. DFT's are from central differences of 0.03 Å, which soften the turning of an X–H, so that a free H₂'s or HF's reads up to about 200i cm⁻¹. "}, "known_errors": ["This sort of step hasn't been checked against measurements. Where 17 saddles from the same search were set against experiments, mostly for small molecules on silicon and metals, r²SCAN+rVV10's energy from the gas was off by 0.38 eV on average (70% of their mean size), and too low in 16. These checks, and any counts of repeated searches, are from calculations in our DFT code, another code. The quickest 26 of 28 steps that were searched afresh in both codes had the same sort of outcome, though in one a search found only a part of the path. Their r²SCAN+rVV10 barriers and other energies differed by a mean 0.018 eV (under 2%), and by at most 0.05 eV but for two reaction energies (0.13 and 0.28 eV), whose searches probably found different products. The other 2 weren't compared.", "In a random 44 steps with a whole barrier, a harder search from another seed moved that by a mean 0.04 eV (3%), and lowered no highest saddle by over 0.05 eV, but in two it found only a barrier 0.3 or 0.5 eV (5 or 48%) higher. Of eight with a partial or stray path, it lowered one by 1.05 eV (75% of those barriers' mean). Of 11 with no barrier, it gave a saddle in one. ", "Energies are electronic ones, extrapolated to no smearing, with no zero-point, thermal or entropy terms and no spin–orbit coupling. They hold for this slab and coverage, and the slab's size wasn't varied for this case."], "reacting_bonds": {"mechanism_searched": "One Xe–F bond parts. The halves were drawn towards open atoms of the surface, but are free to end anywhere, or to part further.", "site_and_mechanism": "with only F drawn to Ga", "bonds_to_break": ["F62–Xe61"], "pairs_that_the_search_drew_together": ["Ga49–F62"]}, "outcome": "No barrier was found along this path. DFT followed it downhill to the reacted state. It starts 0.19 eV below the reactants apart, with the gas's nearest atom 3.4 Å from one of the surface's. A separate search gave no usable product with just one of the gas's bonds parted. ", "values": [{"quantity": "barrier from the path's start to its end", "definition": "No saddle was found, in r²SCAN+rVV10. The other methods didn't test that.", "eV": {"r²SCAN+rVV10": 0.0}}, {"quantity": "reaction energy", "definition": "The energy of the path's end less that of the reactants apart. It's negative where the step releases energy. The product is the minimum in which this path ends, and may not be the lowest.", "eV": {"r²SCAN+rVV10": -5.12, "HSE06-D3(BJ)": -5.12, "rev-vdW-DF2": -4.8, "RPBE": -4.26}, "agreement": "The slab's 3 methods with dispersion agree on the sign, and span 0.32 eV, or 6% of r²SCAN+rVV10's value. RPBE, without dispersion, has the same sign as r²SCAN+rVV10.", "zero_point_term_to_add_eV": {"r²SCAN+rVV10": 0.01}}], "states": {"about": "All of these are r²SCAN+rVV10's, unless a key names another method. An atom's number is its place in the cell, and a bonded neighbour is any atom within about 1.3 times the sum of the covalent radii, which at a saddle can be a mere contact. Energies count from the surface before the step, with any arriving gas far away. A slab's gap and edges are those of the whole thin slab at its k-points, surface states and underside included, so they aren't the material's own. Those points omit Γ, so they can overstate even the slab's gap, and serve only to compare states. Where a molecule has no bound empty level, its LUMO is a state of its box. The dipole is the whole cell's, and is positive where its positive end is on top. Bader's charges are from VASP's smooth valence density, in basins that critic2 found, and in tests lay up to 0.23 e from those of our DFT code (about 6% of Si's, and 10% of H's). ", "in_order": [{"state": "the surface before the step", "is": "a minimum", "bonded_neighbours_Å": {"Ga49": "Sb43 2.62, Sb55 2.63, Sb59 2.63"}, "bader_charges_e": {"Ga49": 0.32}, "gap_eV": {"r²SCAN+rVV10": 1.33, "HSE06-D3(BJ)": 1.67}, "band_edges_from_the_vacuum_eV": {"r²SCAN+rVV10": {"highest_filled": -5.12, "lowest_empty": -3.79}, "HSE06-D3(BJ)": {"highest_filled": -5.24, "lowest_empty": -3.57}}, "dipole_e_Å": 0.0}, {"state": "the arriving gas", "is": "a molecule of XeF₂", "lengths_Å": {"F62–Xe61": 2.0}, "bonded_neighbours_Å": {"Xe61": "F63 2.00, F62 2.00", "F62": "Xe61 2.00"}, "bader_charges_e": {"Xe61": 1.2, "F62": -0.6}, "homo_lumo_gap_eV": {"r²SCAN+rVV10": 4.63, "HSE06-D3(BJ)": 5.95}}, {"state": "the path's start", "is": "no minimum, but the point from which DFT's free relaxation began, as the potential's search placed it", "energy_eV": -0.19, "lengths_Å": {"F62–Xe61": 2.02, "Ga49–F62": 3.41}}, {"state": "the path's end", "is": "a minimum", "energy_eV": -5.12, "lengths_Å": {"F62–Xe61": 5.75, "Ga49–F62": 1.79}, "bonded_neighbours_Å": {"Ga49": "F62 1.79, Sb59 2.63, Sb55 2.66, Sb43 2.69", "Xe61": "none", "F62": "Ga49 1.79"}, "bader_charges_e": {"Ga49": 0.79, "Xe61": 0.01, "F62": -0.74, "sum over the atoms from the gas": -1.47}, "gap_eV": {"r²SCAN+rVV10": 0.42, "HSE06-D3(BJ)": 0.61}, "dipole_e_Å": -0.32, "other_bonds_since_the_reactants": "Ga51–F63 formed, and Xe61–F63 parted"}]}, "structures": {"about": "Positions in Å of the reacting groups and the atoms that hold them, with the vacuum along +z. The minima and saddles are r²SCAN+rVV10's. The slab is periodic in its plane, so two bonded atoms may be printed a cell apart.", "the path's start": "Sb43 4.31 1.49 12.77; Ga49 4.32 3.46 14.50; Ga51 8.63 3.49 14.43; Sb55 6.48 4.78 15.21; Sb59 2.16 4.77 15.23; Xe61 4.77 1.97 19.51; F62 4.21 3.02 17.88; F63 5.31 0.95 21.13", "the path's end": "Sb43 4.34 1.49 12.69; Ga49 4.08 3.03 14.89; Ga51 8.92 3.04 14.89; Sb55 6.50 4.10 14.58; Sb59 2.16 4.78 15.23; Xe61 6.56 6.94 17.06; F62 4.16 1.79 16.18; F63 8.86 1.79 16.18"}, "run_times": ["search for the step's paths with the learned potential PET-MAD and D3(BJ) (63 atoms): 721 s on 16 vCPUs (AMD EPYC).", "starts for a second search with the learned potential PET-MAD and D3(BJ) (63 atoms): 186 s on 8 vCPUs (AMD EPYC).", "searches for saddles and their ends with a learned potential, and not DFT (63 atoms): 64 s on one shared H100.", "r²SCAN+rVV10 relaxation in VASP, with the learned potential PET-MAD choosing the steps, 4 runs (60 to 63 atoms): 644 to 6,715 s each on 32 vCPUs (AMD EPYC, Intel Xeon).", "r²SCAN+rVV10 single point in VASP, after a rough start in RPBE, 6 runs (60 to 63 atoms): 1,356 to 5,069 s each on 32 vCPUs (AMD EPYC, Intel Xeon).", "r²SCAN+rVV10 relaxation of a molecule in VASP, with the learned potential PET-MAD choosing the steps (3 atoms): 250 s on 8 vCPUs (AMD EPYC).", "r²SCAN+rVV10 single point of a molecule in VASP, after a rough start in RPBE (3 atoms): 128 s on 8 vCPUs (AMD EPYC).", "r²SCAN+rVV10 search for saddles and their ends in VASP, with the learned potential PET-MAD choosing the steps (63 atoms): 20,892 s on 32 vCPUs (AMD EPYC).", "search for the lowest product with the learned potential PET-MAD and D3(BJ) (63 atoms): 197 s on 16 vCPUs (AMD EPYC).", "first guesses at the step's saddles with the learned potential PET-MAD and D3(BJ) (63 atoms): 194 s on 16 vCPUs (AMD EPYC).", "relaxations with a learned potential, and not DFT (63 atoms): 52 s on one shared H100.", "checks of the proposed structures with the learned potential PET-MAD and D3(BJ) (63 atoms): 11 s on 8 vCPUs (AMD EPYC).", "rev-vdW-DF2 single point of a molecule in VASP, after a rough start in RPBE (3 atoms): 49 s on 8 vCPUs (AMD EPYC).", "RPBE single point of a molecule in VASP, after a rough start in RPBE (3 atoms): 28 s on 8 vCPUs (AMD EPYC).", "HSE06-D3(BJ) single point of a molecule in VASP, after a rough start in RPBE (3 atoms): 43 s on 8 vCPUs (AMD EPYC).", "rev-vdW-DF2 single point in VASP, after a rough start in RPBE, 2 runs (60 to 63 atoms): 1,204 to 1,716 s each on 32 vCPUs (Intel Xeon).", "RPBE single point in VASP, after a rough start in RPBE, 2 runs (60 to 63 atoms): 826 to 1,196 s each on 32 vCPUs (AMD EPYC).", "HSE06-D3(BJ) single point in VASP, after a rough start in RPBE, 2 runs (60 to 63 atoms): 4,049 to 17,386 s each on 32 vCPUs (AMD EPYC).", "r²SCAN+rVV10 force constants by finite differences in VASP, 2 runs (60 to 63 atoms): 6,623 to 9,996 s each on 32 vCPUs (AMD EPYC, Intel Xeon).", "r²SCAN+rVV10 force constants by finite differences in VASP (3 atoms): 507 s on 8 vCPUs (AMD EPYC)."]}